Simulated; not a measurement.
{"formula": "La6Ir3Au2", "space_group": "C2/m", "property": "surface energy and work function", "of": {"face": "(0 0 1)", "termination": "half a plane of Au, with 3 La at 2.05 Å beneath it as cut"}, "method": {"name": "r²SCAN on a slab", "program": "dft", "known_error": "In our r²SCAN tests, work functions were 0.2 eV too low on average and up to 0.7 (37 faces of 16 crystals), and five elements' mean surface energies within 21% of measurement; compounds' are untested."}, "notes": ["The surface stress is rough: in our test on one face of a metal, it went from 0.8 to 1.9 N/m with the mesh and the thickness.", "The cut leaves half of one plane on each side, and a face that ends in a whole plane can have very different values.", "The cut breaks 12.8 La–Au (3.16 to 3.17 Å) bonds per nm², for the two new faces together.", "The slab is bare and stoichiometric. A learned potential (PET-OMat) chose its cut and starting positions, from which r²SCAN relaxed it. A reconstruction may have been missed, and no other thickness was tried.", "The values leave out spin–orbit coupling."], "structure": {"cell": {"a": 7.347, "b": 12.719, "c": 7.575, "beta": 108.67}, "sites": [["La", "4i", 0.2534, 0, 0.7859], ["La", "8j", 0.2334, 0.1711, 0.2151], ["Ir", "2a", 0, 0, 0], ["Ir", "4g", 0, 0.3349, 0], ["Au", "4h", 0, 0.1667, 0.5]], "relaxed_in": "r²SCAN", "starting_structure": "a calculated one from the Alexandria database", "slab": {"atoms": 22, "thickness_A": 14.4, "surface_cell": {"a": 7.34, "b": 7.34, "gamma": 120.0}}}, "values": {"surface_energy_J_per_m2": 0.6, "work_function_eV": 3.31, "tensile_surface_stress_averaged_over_directions_N_per_m": 0.0, "outer_atoms_move_out_from_slab_middle_A": {"Au": -0.04}}, "ground_state": {"method": "r²SCAN", "program": "dft", "energy_above_hull_meV_per_atom": 27, "magnetic_order": "none"}, "notes_on_the_results": {"notes": ["Another cut of this face gives 0.63 J/m², as the mean of its two sides."]}, "run_times": {"this_property": ["The learned potential PET-OMat, first guess at the structure, which DFT may not use (11 atoms): 9 s on 4 vCPUs (AMD EPYC).", "The learned potential PET-OMat, screening and relaxations of candidate slabs, 3 runs (at most 112 atoms): from 39 s (1 face) to 2.8 min (17 faces) on 16 vCPUs, summing to 4.2 min.", "r²SCAN relaxation in a fixed cell, 4 runs (cell with vacuum): from 98 s (22 atoms, 25 k-points, 5 steps) to 2.5 min (44 atoms, 15 k-points, 5 steps) on 16 vCPUs (Intel Xeon), summing to 8.2 min.", "r²SCAN single point, 7 runs: from 36 s (11 atoms, 640 k-points) to 3.8 min (44 atoms, 30 k-points, cell with vacuum) on 16 vCPUs, summing to 15 min.", "Together these used 7.4 vCPU-hours.", "These runs were for 4 cuts of its faces together."]}}